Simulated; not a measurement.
{"film": "amorphous In–Zn oxide (In:Zn = 2:1)", "defect": "one H in an oxygen vacancy", "series": "Single H atoms in oxygen vacancies in amorphous In–Zn oxide (In:Zn = 2:1), from site to site", "method": "Plane-wave PAW DFT in our DFT code, at the one k-point (¼, ¼, ¼) and at the film's own fixed lattice. r²SCAN found the structures, with the middle of a smooth cutoff at 330 eV in the searches and then at 540 eV. HSE06, DD-PBE0 and HISS are single points at those structures, at 510 eV. DD-PBE0 has 1/ε∞ = 0.246 of exact exchange, by the film's calculated ε∞, and HISS is a double range-separated hybrid. An even number of electrons was relaxed without spin, and then tested for a lower magnetic state in r²SCAN, but in the hybrids only at saddles with a narrow gap. \"HSE06, relaxed\" is no single point, but has each structure converged again in HSE06. At each charge DFT relaxed starting structures about the site, and for a full shell that stayed there a learned potential proposed more. The lowest form at the site was taken, which needn't be the lowest in the cell. Where hops were searched, it then settled, step by step, into any lower minimum that it reaches with its electrons kept, either over less than 0.2 eV or, if that minimum is no hop away, by a way no higher than its lowest hop. Values are for the settled form unless they say otherwise. Only forms with the H on metal were searched, and a hydroxyl beside trapped electrons may lie lower. Further electrons count as the defect's if a metal within 4.2 Å of the H has a good share of them, so their trap may be a new bond beside it. Some starts at −1 moved metals or an O by 1 to 3 Å to make room for one, and how fast such a form arises is unknown. The learned potential followed up only the first round of those starts, and only where that gave a new or lower form. A formation energy has the Fermi level at the conduction edge, counts O from ½O₂ and H from ½H₂ at rest, and has Kumagai and Oba's correction for a charge's images. A level (q/q′) is the Fermi level at which those charges tie. Levels are counted from the same method's conduction edge in the perfect cell, with its atoms at rest, so a negative one is in the gap and a positive one in the band. That edge is at Γ, from a 2×2×2 mesh. Electrons that spread over more than a quarter of the atoms are the band's, and give no value. Atoms' shares and charges, lengths and harmonic wavenumbers are r²SCAN's. A free energy adds the ideal gas and three modes for each atom that comes or goes, and no other change in the film's vibrations or edges. To see whether the glass itself had relaxed, each full shell's form was undone, with any missing O put back in the best of up to 25 holes. A form one hop away wasn't, and may include such a gain. It's the end of one of the lowest few hops, and others may end lower. In, Ga and Zn count as bonded to O within 2.65, 2.35 and 2.5 Å, and to H within 2.45, 2.2 and 2.25. A bond to O is broken or made if it passes that by 0.15 Å on both sides. Coordinates are in Å from the O, the vacant site, the H or the middle of two H.", "film's_making": "The film is modelled by 8 cubic, periodic and stoichiometric cells of 168 atoms, with no surface and no hydrogen of their own. A learned potential cooled each from a melt, at 30 K/ps from 1,900 to 700 K, at no pressure. Most compositions were cooled more slowly, but those like this one then tend to crystallise. r²SCAN relaxed the cells to zero pressure, though a cube keeps a shear stress of about 1 GPa, and aged them: it put a vacancy (neutral, and +2) or a proton at each O, or a hydride beside each metal atom, relaxed, undid that and relaxed again, and kept any form that was over 0.04 eV lower with no O–O or metal–metal bond. A wider search can still find lower ones. A sputtered or ALD film isn't made so, and its structure may differ.", "known_errors": "At 34 sites r²SCAN's search was repeated with twice the effort and another seed. Of their 60 forms, 49 kept their energy within 0.05 eV. Seven came out lower, by up to 0.4 eV (about 30% of r²SCAN's gap), and four higher, by up to 0.75. Forms in five compositions were relaxed again in cells eight times as large, in r²SCAN at the lower cutoff and with no new search. Some bare vacancies then gave their electrons to the band, and fell by 0.4 to 1.5 eV (30% of r²SCAN's gap or more), so the small cell can hold forms that a film wouldn't. They were all three neutral ones whose filled level lay within 0.3 eV of the conduction edge, three of 13 from there to 0.7, and seven of nine at +1 within 0.6, but none of 13 deeper forms. With electrons kept at the defect, 39 levels moved by 0.05 eV (root mean square; 4% of that gap), and 81 formation energies by 0.06, but 20 others, in which more than five atoms move over 0.5 Å, by 0.18 (15%). At the same structures, 16 r²SCAN levels differed in VASP by 0.04 eV, and 40 formation energies by 0.07 (root mean squares; 3 and 5% of the gap). From each method's conduction edge, 29 levels lay on average 0.57 eV higher in r²SCAN than in the RPA with G₀W₀'s edge, and 0.40 higher in HSE06 (19 and 14% of G₀W₀'s gap). DD-PBE0's and HISS's differed from the RPA's by 2 and 5% of it (root mean squares), though their gaps are 17% wider. Those tests were made before starts that rearrange the film were added at −1. With about twice the starts, that form's energy then stayed within 0.05 eV at 11 of 16 sites, fell at two, by up to 0.7 eV (about half of r²SCAN's gap), and rose at three, by up to 0.5. In cells eight times as large, 20 forms with two electrons trapped beside one H were relaxed again too. Five of the nine whose filled level lay over r²SCAN's conduction edge or within 0.3 eV of it gave them to the band, but none of 11 deeper ones. With their electrons kept, their levels moved by 0.05 eV (root mean square; 3% of r²SCAN's gap). ", "lab_check": "We found no measured thermodynamic level or formation energy of this defect in an amorphous film, so those and their trends with composition are unchecked. In crystalline ZnO, r²SCAN makes H on an O site a shallow donor, as is observed. Five of hydrogen's harmonic wavenumbers in crystalline ZnO and In₂O₃ were 5.3% from measured ones in r²SCAN (root mean square, with the stretches' anharmonicity taken out), which just misses our bar of 5%. This defect's two were 8% low and 5% high. HSE06's gap of amorphous InGaZnO₄ is 21% under measured ones, and DD-PBE0's and HISS's are 8 to 9% over.", "cell": {"atoms": "In48 Zn24 O96", "side_Å": 13.01, "film's_density_g/cm³": 6.48}, "site": "cell 7, site 121 (In2Zn), an O that was chosen at random, apart from its cell's others", "that_O_in_the_perfect_film": {"its_metals_(and_how_many_O_each_has)": "Zn at 1.90 Å (4 O), In at 2.05 Å (5 O), In at 2.08 Å (5 O)", "Bader_charge_e": -1.27, "electron's_potential_energy_over_the_mean_at_O_eV": 0.05, "atoms_within_3.5_Å_xyz": "O 0.00 0.00 0.00; Zn 0.21 -1.47 -1.18; In -1.89 0.78 0.19; In 1.87 0.89 0.17; O 1.81 1.36 -1.95; O -1.23 1.73 2.10; O -1.34 -2.59 -0.67; O -0.79 -0.69 -2.84; O 1.93 0.97 2.46; O 3.19 -0.71 0.23; O 1.57 3.02 0.51"}, "cell's_gap_eV": {"r²SCAN": 0.91, "HSE06": 1.94, "DD-PBE0": 2.59, "HISS": 2.83, "HSE06, relaxed": 2.01}, "calculated_static_permittivity_in_the_correction": 14.2, "charges": [{"charge": "+1", "starting_structures": "28", "hydrogen_is": "H on metal", "hydrogen": [{"nearest_O_Å": 2.633, "its_metals": "In at 1.74 Å (4 O)", "Bader_charge_e": -0.38}], "from_the_chosen_site_Å": 0.74, "film's_change": {"furthest_move": "O by 1.46 Å", "move_over_0.5_Å": "6 O and 1 Zn", "bonds_broken": "1 In–O and 3 Zn–O", "bonds_made": "3 In–O and 3 Zn–O"}, "atoms_within_3.5_Å_xyz": "H 0.00 0.00 0.00; In -1.64 0.27 0.50; Zn 0.77 -2.15 -0.73; In 2.45 0.45 0.39; O 2.07 -1.54 0.51; O -0.23 -1.38 -2.36; O 1.97 0.96 -1.65; O -0.92 1.17 2.47; O -2.97 -0.42 -1.08; In 0.57 0.49 -3.12; O -2.23 2.32 0.43; O 1.95 2.46 0.88; O -0.88 -3.13 -0.24; O -1.33 1.57 -2.57; In -0.25 2.96 1.61", "H's_wavenumbers_cm⁻¹": [1716, 590, 420], "formation_energy_eV": {"r²SCAN": 2.13, "HSE06": 2.17, "DD-PBE0": 2.45, "HISS": 2.81, "HSE06, relaxed": 2.19}, "of_which_the_images'_correction_in_r²SCAN_eV": 0.06, "a_lower_form_one_hop_away": {"hop": "from H on metal to a hydroxyl", "barrier_in_r²SCAN_eV": 0.85, "formation_energy_eV": {"r²SCAN": 1.76, "HSE06": 2.01, "DD-PBE0": 2.36, "HISS": 3.23, "HSE06, relaxed": 2.0}}, "to_add_for_a_free_energy_eV": {"note": "Those two gases can't be in equilibrium together. In H₂, water sets a far lower potential for O, which wasn't calculated."}}, {"charge": "0", "starting_structures": "7, of which 2 gave electrons to the conduction band", "hydrogen_is": "H on metal", "hydrogen": [{"nearest_O_Å": 2.599, "its_metals": "Zn at 1.66 Å (4 O), Zn at 1.91 Å (4 O), In at 2.35 Å (4 O)", "Bader_charge_e": -0.46}], "trapped_electrons": {"of_the_highest_filled_level": "In with 4 O has 34% (and gains 0.48 e)"}, "from_the_chosen_site_Å": 1.84, "film's_change": {"furthest_move": "Zn by 1.89 Å", "move_over_0.5_Å": "1 Zn, 4 O and 2 In", "bonds_broken": "2 In–O and 2 Zn–O", "bonds_made": "3 In–O and 1 Zn–O"}, "trapped_electrons'_Kohn–Sham_level_eV": {"r²SCAN": 0.11, "HSE06": -0.3, "DD-PBE0": -0.91, "HISS": -0.78, "HSE06, relaxed": -0.35}, "formation_energy_eV": {"r²SCAN": 3.87, "HSE06": 3.79, "DD-PBE0": 3.8, "HISS": 4.06, "HSE06, relaxed": 3.79}}, {"charge": "−1", "starting_structures": "66, of which 44 gave electrons to the conduction band, 4 trapped their charge elsewhere in the film and 1 went to another place or bonding", "hydrogen_is": "H on metal", "hydrogen": [{"nearest_O_Å": 2.744, "its_metals": "Zn at 1.70 Å (4 O), Zn at 1.74 Å (4 O), In at 2.39 Å (3 O)", "Bader_charge_e": -0.46}], "trapped_electrons": {"of_the_highest_filled_level": "In with 4 O has 15% (and gains 0.59 e), In with 3 O has 12% (and gains 0.61 e)", "closest_of_those_metals": "In–In at 2.78 Å, against 3.76 in the perfect film"}, "from_the_chosen_site_Å": 1.86, "film's_change": {"furthest_move": "Zn by 2.18 Å", "move_over_0.5_Å": "3 Zn, 3 O and 3 In", "bonds_broken": "2 In–O and 4 Zn–O", "bonds_made": "4 In–O and 3 Zn–O"}, "atoms_within_3.5_Å_xyz": "H 0.00 0.00 0.00; Zn -0.39 -1.64 -0.24; Zn 1.18 0.12 1.28; In -0.26 2.32 -0.50; O 0.53 2.10 1.69; O 2.81 0.17 0.09; O 0.30 -1.42 2.47; O -2.38 -1.27 -1.17; O 0.18 -1.95 -2.24; O 1.38 -2.73 0.04; In 2.80 -1.67 -1.04; O 0.38 2.37 -2.51; O -1.49 -3.09 0.69", "H's_wavenumbers_cm⁻¹": [1342, 1040, 575], "trapped_electrons'_Kohn–Sham_level_eV": {"r²SCAN": -0.49, "HSE06": -1.19, "DD-PBE0": -1.82, "HISS": -1.81, "HSE06, relaxed": -1.24}, "formation_energy_eV": {"r²SCAN": 4.04, "HSE06": 3.63, "DD-PBE0": 3.34, "HISS": 3.47, "HSE06, relaxed": 3.6}, "of_which_the_images'_correction_in_r²SCAN_eV": 0.07, "to_add_for_a_free_energy_eV": {"note": "Those two gases can't be in equilibrium together. In H₂, water sets a far lower potential for O, which wasn't calculated."}}], "level_(+1/−1)_from_the_conduction_edge_eV": {"r²SCAN": 0.96, "HSE06": 0.73, "DD-PBE0": 0.44, "HISS": 0.33, "HSE06, relaxed": 0.7}, "that_level_with_the_lower_forms_one_hop_away_eV": {"r²SCAN": 1.14, "HSE06": 0.81, "DD-PBE0": 0.49, "HISS": 0.12, "HSE06, relaxed": 0.8}, "stable_charge_at_the_conduction_edge,_before_any_hop": {"r²SCAN": "+1", "HSE06": "+1", "DD-PBE0": "+1", "HISS": "+1", "HSE06, relaxed": "+1"}, "those_methods_agree_on_it": true, "formation_energy_of_this_site's_vacancy_with_no_H,_before_any_settling_elsewhere,_by_charge_eV": {"+2": {"r²SCAN": 1.83, "HSE06": 2.11, "DD-PBE0": 2.68, "HISS": 3.3, "HSE06, relaxed": 2.19}, "0": {"r²SCAN": 2.87, "HSE06": 2.69, "DD-PBE0": 2.7, "HISS": 3.14, "HSE06, relaxed": 2.67}}, "energy_of_filling_it_from_H₂,_for_each_H,_with_electrons_at_the_conduction_edge_eV": {"from charge 0 to +1": {"r²SCAN": -0.74, "HSE06": -0.52, "DD-PBE0": -0.25, "HISS": -0.33, "HSE06, relaxed": -0.48}, "from charge +2 to +1": {"r²SCAN": 0.3, "HSE06": 0.06, "DD-PBE0": -0.23, "HISS": -0.49, "HSE06, relaxed": 0.0}}, "notes": ["At charge +1, the film doesn't go back once the defect is undone, but in r²SCAN stays 0.13 eV over where it began.", "At charge 0, in r²SCAN, HSE06 and relaxed HSE06, the highest filled level lies over the conduction edge or within 0.6 eV of it, so in a larger cell the band may take its electrons.", "At charge −1, the film doesn't go back once the defect is undone, but in r²SCAN stays 0.08 eV over where it began."], "note_on_the_runs": "A run of rough relaxations has up to four, with the time of all and the steps of the longest.", "run_times": ["rough r²SCAN relaxations of a search, in our DFT code, 58 runs (168 atoms): 61 to 1,981 s each on 4 vCPUs (AMD EPYC, AMD EPYC 9755, Intel Xeon).", "relaxations with a learned potential, and not DFT, 2 runs (168 atoms): 6 to 8 s each on one shared H100.", "rough r²SCAN relaxations of a search, in our DFT code, 6 runs (168 atoms): 348 to 655 s each on 8 vCPUs (AMD EPYC).", "r²SCAN relaxation and single point, in our DFT code, 6 runs (168 atoms): 165 to 2,078 s each on 8 vCPUs (AMD EPYC, AMD EPYC 9755, Intel Xeon).", "single points in HSE06, DD-PBE0, HISS, with the search for lower states, in our DFT code (168 atoms): 754 s on 16 vCPUs (AMD EPYC).", "HSE06 relaxation and single point, in our DFT code (168 atoms): 485 s on 16 vCPUs (AMD EPYC).", "single points in HSE06, DD-PBE0, HISS, with the search for lower states, in our DFT code, 2 runs (168 atoms): 42 to 135 s each on one H100.", "HSE06 relaxation and single point, in our DFT code, 2 runs (168 atoms): 25 to 63 s each on one H100.", "r²SCAN force constants by finite differences, in our DFT code, 3 runs (168 atoms): 185 to 259 s each on 8 vCPUs (AMD EPYC, AMD EPYC 9755).", "the molecule O₂ in each method, in our DFT code (2 atoms): 246 s on 8 vCPUs (AMD EPYC).", "the molecule H₂ in each method, in our DFT code (2 atoms): 141 s on 8 vCPUs (AMD EPYC).", "single points in HSE06, DD-PBE0, HISS, with the search for lower states, in our DFT code (168 atoms): 51 s on one H200.", "HSE06 relaxation and single point, in our DFT code (168 atoms): 23 s on one H200.", "single points in r²SCAN, HSE06, DD-PBE0, HISS, with the search for lower states, in our DFT code (168 atoms): 124 s on one H200.", "single points in HSE06, with the search for lower states, in our DFT code (168 atoms): 36 s on one H200."]}